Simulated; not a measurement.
{"formula": "Ba2LaRuO6", "space_group": "C2/m", "property": "infrared spectrum", "method": {"name": "r²SCAN, from the harmonic vibrations at Γ and the Born charges, with those charges from Berry phases, and with the electronic permittivity in HSE06", "program": "dft", "known_error": "In our tests of r²SCAN on 200 measured infrared and Raman lines of 41 crystals, half of the frequencies were within 1.6% and nine in ten within 7%, soft ones worst, but no intensity was compared with a measurement; none of those tests was on a magnet."}, "notes": ["By symmetry, the optical modes are 7Ag + 5Bg, seen in Raman spectra alone; and 6Au + 9Bu, seen in infrared spectra alone.", "The magnetic order has less symmetry than the atoms, and the modes are averaged over its domains, so any splitting that it causes is left out.", "The lines are at their harmonic, transverse frequencies. Stability away from Γ wasn't calculated. Intensities are areas, averaged over directions and for a mole of the formula as it's written. A relative one has the largest as 100, and is null where symmetry forbids the line. Brackets give the direction of the field that is absorbed. Only the main shares of the kinetic energy are given. A line with no motion named may still stretch bonds.", "The remaining notes are on the crystal's structure and ground state.", "r²SCAN can choose the wrong magnetic order, or give one to a crystal that really has none."], "caution": "Some of these results are doubtful; see the notes after them.", "values": {"infrared_active_lines": 15, "strongest_line_cm-1": 487, "its_intensity_km_per_mol": 2702, "total_intensity_km_per_mol": 13703, "highest_polar_longitudinal_frequency_cm-1": 697, "lines": [{"frequency_cm-1": 44, "symmetry": "Bg", "relative_intensity": null, "raman_active": true, "kinetic_energy": "O 100%", "motion": "turns RuO₆ groups"}, {"frequency_cm-1": 53, "symmetry": "Bg", "relative_intensity": null, "raman_active": true, "kinetic_energy": "O 92%", "motion": "turns RuO₆ groups"}, {"frequency_cm-1": 95, "symmetry": "Bg", "relative_intensity": null, "raman_active": true, "kinetic_energy": "Ba 92%"}, {"frequency_cm-1": 95, "symmetry": "Ag", "relative_intensity": null, "raman_active": true, "kinetic_energy": "Ba 99%"}, {"frequency_cm-1": 98, "symmetry": "Au (∥ b)", "relative_intensity": 12, "raman_active": false, "kinetic_energy": "Ba 54%, O 21%"}, {"frequency_cm-1": 101, "symmetry": "Ag", "relative_intensity": null, "raman_active": true, "kinetic_energy": "Ba 95%"}, {"frequency_cm-1": 102, "symmetry": "Bu (⊥ b)", "relative_intensity": 11, "raman_active": false, "kinetic_energy": "Ba 54%, O 19%"}, {"frequency_cm-1": 113, "symmetry": "Bu (⊥ b)", "relative_intensity": 8, "raman_active": false, "kinetic_energy": "Ba 55%, La 15%, O 15%"}, {"frequency_cm-1": 143, "symmetry": "Ag", "relative_intensity": null, "raman_active": true, "kinetic_energy": "O 95%", "motion": "turns RuO₆ groups"}, {"frequency_cm-1": 175, "symmetry": "Au (∥ b)", "relative_intensity": 31, "raman_active": false, "kinetic_energy": "La 62%, O 31%"}, {"frequency_cm-1": 177, "symmetry": "Bu (⊥ b)", "relative_intensity": 32, "raman_active": false, "kinetic_energy": "La 61%, O 31%"}, {"frequency_cm-1": 181, "symmetry": "Bu (⊥ b)", "relative_intensity": 37, "raman_active": false, "kinetic_energy": "La 59%, O 32%"}, {"frequency_cm-1": 227, "symmetry": "Au (∥ b)", "relative_intensity": 0, "raman_active": false, "kinetic_energy": "O 100%", "motion": "bends RuO₆ groups"}, {"frequency_cm-1": 241, "symmetry": "Au (∥ b)", "relative_intensity": 1, "raman_active": false, "kinetic_energy": "O 99%", "motion": "bends RuO₆ groups"}, {"frequency_cm-1": 262, "symmetry": "Bu (⊥ b)", "relative_intensity": 1, "raman_active": false, "kinetic_energy": "O 98%", "motion": "bends RuO₆ groups"}, {"frequency_cm-1": 337, "symmetry": "Au (∥ b)", "relative_intensity": 24, "raman_active": false, "kinetic_energy": "Ru 55%, O 42%", "motion": "bends RuO₆ groups"}, {"frequency_cm-1": 342, "symmetry": "Bu (⊥ b)", "relative_intensity": 27, "raman_active": false, "kinetic_energy": "Ru 53%, O 44%", "motion": "bends RuO₆ groups"}, {"frequency_cm-1": 344, "symmetry": "Bg", "relative_intensity": null, "raman_active": true, "kinetic_energy": "O 99%", "motion": "bends RuO₆ groups"}, {"frequency_cm-1": 345, "symmetry": "Bu (⊥ b)", "relative_intensity": 30, "raman_active": false, "kinetic_energy": "Ru 51%, O 45%", "motion": "bends RuO₆ groups"}, {"frequency_cm-1": 349, "symmetry": "Ag", "relative_intensity": null, "raman_active": true, "kinetic_energy": "O 100%", "motion": "bends RuO₆ groups"}, {"frequency_cm-1": 357, "symmetry": "Ag", "relative_intensity": null, "raman_active": true, "kinetic_energy": "O 100%", "motion": "bends RuO₆ groups"}, {"frequency_cm-1": 487, "symmetry": "Au (∥ b)", "relative_intensity": 100, "raman_active": false, "kinetic_energy": "O 92%", "motion": "stretches Ru–O antisymmetrically"}, {"frequency_cm-1": 488, "symmetry": "Bu (⊥ b)", "relative_intensity": 98, "raman_active": false, "kinetic_energy": "O 92%", "motion": "stretches Ru–O antisymmetrically"}, {"frequency_cm-1": 496, "symmetry": "Bu (⊥ b)", "relative_intensity": 94, "raman_active": false, "kinetic_energy": "O 93%", "motion": "stretches Ru–O antisymmetrically"}, {"frequency_cm-1": 518, "symmetry": "Bg", "relative_intensity": null, "raman_active": true, "kinetic_energy": "O 100%", "motion": "stretches Ru–O antisymmetrically"}, {"frequency_cm-1": 523, "symmetry": "Ag", "relative_intensity": null, "raman_active": true, "kinetic_energy": "O 100%", "motion": "stretches Ru–O antisymmetrically"}, {"frequency_cm-1": 741, "symmetry": "Ag", "relative_intensity": null, "raman_active": true, "kinetic_energy": "O 100%", "motion": "stretches Ru–O symmetrically"}]}, "structure": {"cell": {"a": 10.446, "b": 6.027, "c": 6.098, "beta": 125.24}, "sites": [["Ba", "4i", 0.2477, 0, 0.7443], ["La", "2a", 0, 0, 0], ["Ru", "2d", 0, 0.5, 0.5], ["O", "4i", 0.2738, 0, 0.2219], ["O", "8j", 0.0278, 0.2709, 0.3029]], "relaxed_in": "r²SCAN", "starting_structure": "a measured one from the Crystallography Open Database"}, "ground_state": {"method": "r²SCAN", "program": "dft", "energy_above_hull_meV_per_atom": 0, "magnetic_order": "antiferromagnetic"}, "notes_on_the_results": {"notes": ["The field's k-mesh was a little too coarse. So HSE06's response is corrected by half of the change that PBEsol+U shows from that mesh to a converged one, since HSE06's electronic permittivity changed by about that share in our tests. Uncorrected, the mean electronic permittivity is 4.96. In our tests HSE06's electronic permittivity was 5% below the measured one in MnO, and 7 to 25% below PBEsol+U's in four oxides.", "The second strongest line, at 488 cm⁻¹, is 98% as strong as the strongest, so a small error could make them change places.", "The Born charges, as means over directions and each element's atoms, are 2.71 for Ba, 5.49 for La, 6.23 for Ru and −2.86 for O.", "The remaining notes are on the crystal's structure and ground state.", "The crystal's relaxation began in space group P-1 with 10 atoms in the primitive cell, and ended within 0.03 Å of the higher symmetry of space group C2/m.", "Without a U, the gap in r²SCAN of a compound with moments on an open d shell can be several times too narrow.", "The ground state leaves out spin–orbit coupling, which is strong on Ru, and can change or remove the moments, and with them the order and any gap."]}, "run_times": {"this_property": ["r²SCAN finite-difference Γ-point phonons with their ground state (20 atoms, 72 k-points, spin-polarised): 34 min on 16 vCPUs (AMD EPYC).", "r²SCAN single point with Berry-phase polarisation, 31 runs (20 atoms, 180 k-points, spin-polarised): 2.5 to 4.7 min each on 16 vCPUs (AMD EPYC), summing to 1.9 h.", "HSE06 single point (20 atoms, 24 k-points, spin-polarised): 35 s on 16 vCPUs (AMD EPYC).", "HSE06 DFPT permittivity and Born charges with their ground state (20 atoms, 24 k-points, spin-polarised): 25 min on 32 vCPUs (AMD EPYC).", "PBEsol+U single point (20 atoms, 36 k-points, spin-polarised): 18 s on 4 vCPUs (AMD EPYC).", "PBEsol+U single point (20 atoms, 108 k-points, spin-polarised): 17 s on 16 vCPUs (AMD EPYC).", "PBEsol+U single point with band energies, 3 runs (20 atoms, 108 k-points, spin-polarised): from 17 s (bands at 15 k-points) to 40 s (bands at 140 k-points) on 16 vCPUs (AMD EPYC), summing to 83 s.", "PBEsol+U DFPT permittivity and Born charges with their ground state (20 atoms, 24 k-points, spin-polarised): 1.9 min on 16 vCPUs (AMD EPYC).", "PBEsol+U DFPT permittivity and Born charges with their ground state (20 atoms, 72 k-points, 288-point k-mesh for the field's response in a reduced basis, spin-polarised): 5.2 min on 32 vCPUs (AMD EPYC).", "Together these used 57 vCPU-hours."]}}